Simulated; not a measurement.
{"formula": "Cu2MgSiSe3S", "space_group": "Cm", "property": "point defect", "of": {"defect": "S vacancy"}, "method": {"name": "HSE06 supercell at one k-point, with the atoms held where r²SCAN left them after a search in PBEsol, and corrected for its size", "program": "VASP 6.6.1, with our DFT code for the band gap and the permittivities, and pydefect 0.10.1 for the correction", "known_error": "Seven anion vacancies' levels were 0.5 eV from measured ones on average."}, "notes": ["Charges from +2 to 0 were calculated, in a supercell of 48 atoms whose images lie 10.3 Å apart. There, at one mean-value k-point, away from Γ, VASP relaxed eight defect structures with PBEsol, and then, with r²SCAN, the best at each charge that the defect held. A relaxation stops, often at its first step in the second functional, once it is predicted to gain under 4 meV more in the first or 8 meV in the second, and that gain is counted. One that runs out of steps may have up to 50 meV left. The size correction (after Kumagai and Oba) uses a static permittivity of 8.8 to 9.1 by axis.", "Only the nearest neighbours are listed, so longer bonds may be left out.", "The remaining notes are on the crystal's structure and ground state.", "r²SCAN puts Cu's and Ag's filled d levels too high, so such a compound's gap is typically 0.6 to 1.1 eV too narrow, and can close."], "caution": "Some of these results are doubtful; see the notes after them.", "structure": {"cell": {"a": 7.922, "b": 7.937, "c": 6.629, "beta": 126.18}, "sites": [["Cu", "4b", 0, 0.2359, 0], ["Mg", "2a", 0.4812, 0, 0.4739], ["Si", "2a", 0.9988, 0, 0.4828], ["Se", "2a", 0.6395, 0, 0.2252], ["Se", "4b", 0.1235, 0.2298, 0.7423], ["S", "2a", 0.0955, 0, 0.2384]], "relaxed_in": "r²SCAN", "starting_structure": "a calculated one from the Open Quantum Materials Database"}, "values": {"host_band_gap_eV": 2.22, "stable_charges": null, "transition_levels": [{"charges": "+2/0", "above_valence_band_eV": 0.57, "below_conduction_band_eV": 1.65}]}, "ground_state": {"method": "r²SCAN", "program": "our DFT code", "energy_above_hull_meV_per_atom": 20, "magnetic_order": "none"}, "notes_on_the_results": {"notes": ["VASP then ran HSE06 on three of the defect's structures and on the perfect cell, with the atoms held. Those are the states that were stable in r²SCAN or might become so, and the hybrid hasn't tested any other charge. The valence-band top is the perfect cell's highest level, moved by r²SCAN's step from its k-point to the true top, and the gap of 2.2 eV is HSE06's by our DFT code.", "The study in r²SCAN has these doubts. A separate search, for the crystal's doping limits, found this defect lower, with a formation energy at the valence-band top of 4.02 eV at a charge of −1 and 6.35 eV at −2. So which charges are stable isn't settled, nor is any level or energy that this undercuts. With the Fermi level at the conduction-band bottom, Se on S's site and a distant vacancy of Se together cost 0.9 eV less, so there this vacancy may turn into such a pair. The hybrid ran only on its structures, so a level beside a charge of −1 and −2 isn't settled here either.", "As the Fermi level rises through the gap, the defect's charge seems to go from +2 to 0. (+2/0) lies 0.57 eV above the valence-band top and 1.65 eV below the conduction-band bottom. It takes more than one electron at once (negative U), and there the charge +1 lies 0.29 eV higher. No negative state was found to be stable in the gap.", "Counting from the valence-band top, the study from r²SCAN's energies, in the same gap, has (+2/0) at 0.64 eV.", "At a charge of +2, one Mg atom nearby moves 1.5 Å away from the site, and then has 3 Se at 2.53 Å, 2 Cu at 2.79 to 2.83 Å and 1 S at 3.04 Å. At a charge of 0, its nearest Si (at first 2.16 Å away) moves about 0.35 Å inwards, its 2 nearest Cu (at first 2.27 Å away) move about 0.7 Å outwards, and its nearest Mg (at first 2.48 Å away) moves about 0.45 Å inwards.", "No run was made at a negative charge, since the search stops where PBEsol shows no level of the defect's own for more electrons, so such a state isn't ruled out."]}, "run_times": {"this_property": ["Our DFT code, r²SCAN single point (8 atoms, 60 k-points): 13 s on 4 vCPUs (AMD EPYC).", "Our DFT code, HSE06 single point with band energies (8 atoms, 100 k-points, bands at 3 k-points): 94 s on 16 vCPUs (AMD EPYC).", "Our DFT code, r²SCAN single point with band energies (8 atoms, 5×5×5 k-mesh, bands at 4 k-points): 16 s on 4 vCPUs (AMD EPYC).", "Our DFT code, r²SCAN DFPT Γ-point phonons, permittivity and Born charges with their ground state (8 atoms, 128 k-points, further k-points of its own for the field's response): 67 s on 16 vCPUs (AMD EPYC).", "pydefect, finite-size charge corrections, 8 runs: 2 s each on 4 vCPUs, summing to 16 s.", "Its runs, timed or not, include those on the perfect crystal, and the semilocal search for the defect's structures."]}}